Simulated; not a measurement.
{"formula": "Zr3TaTe8", "space_group": "R-3m", "property": "optical response and colour of a metal", "method": {"name": "r²SCAN+rVV10", "program": "dft", "known_error": "In our tests on 21 metals, its reflectance near 633 nm missed the measured one by 4 percentage points in the median, but by 19 to 28 in copper, TiN and AuAl₂, and in an earlier test by 38 in VN."}, "notes": ["The spectrum is that of independent particles, without local fields or spin–orbit coupling. The free electrons' damping isn't calculated, but taken as 0.1 eV. The transitions between bands are smeared by 0.1 eV, and their lifetimes, which would smooth peaks and dips, are left out.", "A reflectance is a flat surface's at normal incidence, and the colour is that of its mirror reflection in daylight. They and ε are means over polarisations. The film is free-standing and has that mean ε, and the sunlight is AM1.5G. The sphere is far smaller than the wavelength, and a value for a range is a mean over photon energy. The dip is the lowest clear local minimum from 390 to 750 nm, and its place is only rough.", "Local fields would change ε most for light polarised perpendicular to its layers.", "The lowest plasmon is taken as the first energy at which ε₁ rises through zero with an ε₂ under 2, or under 5 if that zero is sharp. The strongest peak of energy loss can lie far higher. Over 8 eV ε₁ often grazes zero, so the plasmon can be many eV wide, and another zero could have counted. Its energy hasn't been tested against measurement."], "values": {"unscreened_plasma_energy_of_free_electrons_eV": 2.62, "least_unscreened_plasma_energy_over_polarisations_eV": 0.96, "polarisation_of_plasmon_and_onset": "across c", "lowest_plasmon_eV": 17.13, "interband_onset_eV": null, "reflectance_percent": {"450 nm": 26, "550 nm": 25, "633 nm": 36, "650 nm": 39}, "permittivity_at_633_nm": {"ε1": 1.8, "ε2": 5.0}, "dip_in_reflectance": {"wavelength_nm": 510, "reflectance_percent": 23}, "interband_ε2": {"0.5 eV": 8.7, "0.75 eV": 7.9, "1 eV": 18, "1.25 eV": 18, "1.5 eV": 11, "2 eV": 4.7, "3 eV": 5.6, "5 eV": 9.8}, "colour_CIELAB": {"L*": 58, "a*": 11, "b*": 1, "C*": 12}, "sunlight_absorbed_by_an_opaque_piece_percent": 59, "daylight_through_a_10_nm_film_percent": 63, "width_of_hyperbolic_range_eV": 0.3, "absorption_of_a_small_sphere_in_water_um2_per_um3": {"400 to 700 nm": 17, "700 to 1350 nm": 7.5}, "mean_interband_ε2_from_800_to_2500_nm": 13}, "structure": {"cell": {"a": 7.801, "c": 20.985}, "sites": [["Zr", "9d", 0.5, 0, 0.5], ["Ta", "3b", 0, 0, 0.5], ["Te", "6c", 0, 0, 0.2532], ["Te", "18h", 0.1621, 0.8379, 0.5848]], "relaxed_in": "r²SCAN+rVV10", "starting_structure": "a calculated one from the Alexandria database"}, "ground_state": {"method": "r²SCAN+rVV10", "program": "dft", "energy_above_hull_meV_per_atom": 38, "magnetic_order": "none"}, "notes_on_the_results": {"notes": ["The free electrons' plasma energy is 2.62 eV (3.1 across c and 1.0 along c). The plasmon is given for light polarised across c, where the crystal conducts best. That polarisation's ε₁ first rises through zero at 0.80 eV, but with an ε₂ of 15 that is too damped to count as a plasmon. The lowest zero that is sharp, or has little loss, is the plasmon at 17.13 eV.", "Up to 8 eV, the mean ε₂ of the transitions between bands has local peaks of 19 at 1.1 eV and 12 at 4.4 eV. For light polarised across c, the ε₂ of the transitions between bands is already over 1 at 0.3 eV, the lowest energy that is looked at, so no onset is given. A clear window, in which it stays under 1 just above the plasmon, is looked for only where the plasmon lies under 5 eV.", "At 633 nm, by axis, ε is −1.7 + 5.0i across c and 8.8 + 4.8i along c. Depending on the polarisation, it reflects 40% across c and 29% along c, a contrast of 12 points by the unrounded values.", "Between 0.5 and 5 eV, a small sphere of it in water absorbs with its most prominent peak at 1.93 eV, where its cross-section for each volume is 27 μm² per μm³ and ε is −2.1 + 5.1i for the polarisation that absorbs most. By 5 eV that cross-section has risen further, to 45. The sphere's plasmon needs ε₁ near −3.5 and a small ε₂.", "From 0.37 eV to 0.67 eV the crystal is hyperbolic: ε₁ is negative for one polarisation and positive for another, and in both larger in size than ε₂. The loss matters least at 0.52 eV, where ε is −44 + 17i across c and 9.1 + 1.6i along c. Its lower end is set by the positive ε₁, and just beyond it ε is 3.8 + 4.0i along c. Its upper end is set by the negative ε₁, and just beyond it ε is −11 + 12i across c.", "The remaining notes are on the crystal's structure and ground state.", "The crystal's relaxation began in space group C2/m with 12 atoms in the primitive cell, and ended within 0.03 Å of the higher symmetry of space group R-3m."]}, "run_times": {"this_property": ["r²SCAN+rVV10 single point with independent-particle optics (12 atoms, 180 k-points, 210 bands, k·p interpolation between the k-points): 92 s on 16 vCPUs (AMD EPYC)."]}}